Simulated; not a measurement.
{"series": "the dangling bond left at site 121 in a stack of nitrided SiO₂ on Si(110), and in stacks of the same bonding, by the channel's share of Ge", "what_changes": "the channel's share of Ge", "about": "These values are gathered from the members' own records, and the series may have further members that aren't given here. A pair of members is compared in the methods that have both. The methods disagree on it if two put it in opposite orders, each by more than any stated margin, and it's otherwise too close to tell if one is within that margin. Signs are counted likewise. A percentage is null where the mean size is within the margin. Agreement between methods doesn't show that they're right.", "quantities": [{"quantity": "the level +1/0, in eV over the valence edge that each member names", "methods_and_checks": ["Plane-wave PAW DFT, with waves that fade out about a cutoff of 510 eV and end at 561, the one k-point (¼, ¼, ¼) and 0.01 eV of Gaussian smearing. The meta-GGA r²SCAN and the screened hybrid HSE06 each relaxed all the atoms, at a fixed lattice. Each cell is a periodic stack of 200 to 350 atoms or so, and a charge's images are corrected for in a model of layered dielectrics. Each charge has the lowest form that a search found near that site with the charge kept at the defect. Where a level lies outside the stack's gap, one of its charges is only metastable, and may lie several eV over a form that gives its carrier to the bands. A layer's band edges are calculated apart, in the same functional on a k-mesh, and lined up by the potential at its inner atoms. They are the bulk material's, and lack a thin layer's confinement, though a monolayer's are those of the lone sheet. A crystal's have r²SCAN's shift from spin–orbit coupling, which nothing else has, and a glass's lie in the tails of its bands. Against 10 measured levels of dangling bonds at Si and SiC under SiO₂, HSE06 was 0.58 eV off on average (28% of the gap). That failed our check, as it did no better between like cases than predicting no change. On Si its +1/0 levels were on average 0.31 eV too low (28%), and its 0/−1 levels 0.13 eV too high (12%). On SiC those of a C adatom over a second-layer C, which may not be the measured centre, were 2.01 eV too high (62%). Against 46 measured levels of main-group defects in bulk crystals, placed in the middle of such stacks' channels, HSE06 gave a value for 43, and was 0.13 eV off on average (7% of the gap). That missed our marks, but beat predicting no change between like cases. Against 24 measured levels of transition metals placed likewise, HSE06 was 0.18 eV off on average (13% of the gap). That passed our check. Against 9 measured levels in insulators, which are less surely assigned, HSE06 gave a value for 7, and was 0.54 eV off on average (8% of the insulator's calculated gap), mostly too low. That missed our marks, but beat predicting no change between like cases. Against 36 measured valence offsets at insulators, HSE06 was 0.73 eV off on average (36% of their size), mostly too low. That missed our marks, but beat predicting no change between like cases. HSE06's isotropic hyperfine couplings were a median of 22% from 9 measured ones. That missed our marks, but beat predicting no change between like cases."], "members": [{"member": "0%: a dangling bond on Si, backed by three Si (a centre of the Pb family), 0.8 Å into the Si from interface 1, Si(110) under nitrided SiO₂ (at H121), from the valence edge of Si", "HSE06": 0.1, "HISS": 0.18, "TASK": -0.22, "r²SCAN": -0.11}, {"member": "25%: a dangling bond on Si, backed by two Si and one Ge, 0.7 Å into the Si₀.₇₅Ge₀.₂₅ from interface 1, strained Si₀.₇₅Ge₀.₂₅(110) under nitrided SiO₂ (at H121), from the valence edge of Si₀.₇₅Ge₀.₂₅", "HSE06": -0.11, "HISS": -0.05, "TASK": -0.39, "r²SCAN": -0.28}], "agreement": {"margin": 0.05, "HISS against HSE06": {"on_each_member's_sign": {"agree": 1, "disagree": 0, "too_close_to_tell": 1}, "on_each_pair's_order": {"agree": 1, "disagree": 0}, "mean_difference": 0.07, "mean_absolute_difference_as_percent_of_the_mean_size": 66.7, "mean_absolute_difference_in_changes_between_members_as_percent_of_their_mean_size": 9.5}, "TASK against HSE06": {"on_each_member's_sign": {"agree": 1, "disagree": 1}, "on_each_pair's_order": {"agree": 1, "disagree": 0}, "mean_difference": -0.3, "mean_absolute_difference_as_percent_of_the_mean_size": 285.7, "mean_absolute_difference_in_changes_between_members_as_percent_of_their_mean_size": 19.0}, "r²SCAN against HSE06": {"on_each_member's_sign": {"agree": 1, "disagree": 1}, "on_each_pair's_order": {"agree": 1, "disagree": 0}, "mean_difference": -0.19, "mean_absolute_difference_as_percent_of_the_mean_size": 181.0, "mean_absolute_difference_in_changes_between_members_as_percent_of_their_mean_size": 19.0}}}, {"quantity": "the level 0/−1, in eV over the valence edge that each member names", "methods_and_checks": ["Plane-wave PAW DFT, with waves that fade out about a cutoff of 510 eV and end at 561, the one k-point (¼, ¼, ¼) and 0.01 eV of Gaussian smearing. The meta-GGA r²SCAN and the screened hybrid HSE06 each relaxed all the atoms, at a fixed lattice. Each cell is a periodic stack of 200 to 350 atoms or so, and a charge's images are corrected for in a model of layered dielectrics. Each charge has the lowest form that a search found near that site with the charge kept at the defect. Where a level lies outside the stack's gap, one of its charges is only metastable, and may lie several eV over a form that gives its carrier to the bands. A layer's band edges are calculated apart, in the same functional on a k-mesh, and lined up by the potential at its inner atoms. They are the bulk material's, and lack a thin layer's confinement, though a monolayer's are those of the lone sheet. A crystal's have r²SCAN's shift from spin–orbit coupling, which nothing else has, and a glass's lie in the tails of its bands. Against 10 measured levels of dangling bonds at Si and SiC under SiO₂, HSE06 was 0.58 eV off on average (28% of the gap). That failed our check, as it did no better between like cases than predicting no change. On Si its +1/0 levels were on average 0.31 eV too low (28%), and its 0/−1 levels 0.13 eV too high (12%). On SiC those of a C adatom over a second-layer C, which may not be the measured centre, were 2.01 eV too high (62%). Against 46 measured levels of main-group defects in bulk crystals, placed in the middle of such stacks' channels, HSE06 gave a value for 43, and was 0.13 eV off on average (7% of the gap). That missed our marks, but beat predicting no change between like cases. Against 24 measured levels of transition metals placed likewise, HSE06 was 0.18 eV off on average (13% of the gap). That passed our check. Against 9 measured levels in insulators, which are less surely assigned, HSE06 gave a value for 7, and was 0.54 eV off on average (8% of the insulator's calculated gap), mostly too low. That missed our marks, but beat predicting no change between like cases. Against 36 measured valence offsets at insulators, HSE06 was 0.73 eV off on average (36% of their size), mostly too low. That missed our marks, but beat predicting no change between like cases. HSE06's isotropic hyperfine couplings were a median of 22% from 9 measured ones. That missed our marks, but beat predicting no change between like cases."], "members": [{"member": "0%: a dangling bond on Si, backed by three Si (a centre of the Pb family), 0.8 Å into the Si from interface 1, Si(110) under nitrided SiO₂ (at H121), from the valence edge of Si", "HSE06": 0.96, "HISS": 1.31, "TASK": 0.7, "r²SCAN": 0.7}, {"member": "25%: a dangling bond on Si, backed by two Si and one Ge, 0.7 Å into the Si₀.₇₅Ge₀.₂₅ from interface 1, strained Si₀.₇₅Ge₀.₂₅(110) under nitrided SiO₂ (at H121), from the valence edge of Si₀.₇₅Ge₀.₂₅", "HSE06": 0.68, "HISS": 1.01, "TASK": 0.47, "r²SCAN": 0.45}], "agreement": {"margin": 0.05, "HISS against HSE06": {"on_each_member's_sign": {"agree": 2, "disagree": 0}, "on_each_pair's_order": {"agree": 1, "disagree": 0}, "mean_difference": 0.34, "mean_absolute_difference_as_percent_of_the_mean_size": 41.5, "mean_absolute_difference_in_changes_between_members_as_percent_of_their_mean_size": 7.1}, "TASK against HSE06": {"on_each_member's_sign": {"agree": 2, "disagree": 0}, "on_each_pair's_order": {"agree": 1, "disagree": 0}, "mean_difference": -0.235, "mean_absolute_difference_as_percent_of_the_mean_size": 28.7, "mean_absolute_difference_in_changes_between_members_as_percent_of_their_mean_size": 17.9}, "r²SCAN against HSE06": {"on_each_member's_sign": {"agree": 2, "disagree": 0}, "on_each_pair's_order": {"agree": 1, "disagree": 0}, "mean_difference": -0.245, "mean_absolute_difference_as_percent_of_the_mean_size": 29.9, "mean_absolute_difference_in_changes_between_members_as_percent_of_their_mean_size": 10.7}}}, {"quantity": "the formation energy of charge +1, in eV, from the site with its H, with atoms exchanged with their elements and the Fermi level at the valence edge that each member names", "methods_and_checks": ["Plane-wave PAW DFT, with waves that fade out about a cutoff of 510 eV and end at 561, the one k-point (¼, ¼, ¼) and 0.01 eV of Gaussian smearing. The meta-GGA r²SCAN and the screened hybrid HSE06 each relaxed all the atoms, at a fixed lattice. Each cell is a periodic stack of 200 to 350 atoms or so, and a charge's images are corrected for in a model of layered dielectrics. Each charge has the lowest form that a search found near that site with the charge kept at the defect. Where a level lies outside the stack's gap, one of its charges is only metastable, and may lie several eV over a form that gives its carrier to the bands. A layer's band edges are calculated apart, in the same functional on a k-mesh, and lined up by the potential at its inner atoms. They are the bulk material's, and lack a thin layer's confinement, though a monolayer's are those of the lone sheet. A crystal's have r²SCAN's shift from spin–orbit coupling, which nothing else has, and a glass's lie in the tails of its bands. Against 10 measured levels of dangling bonds at Si and SiC under SiO₂, HSE06 was 0.58 eV off on average (28% of the gap). That failed our check, as it did no better between like cases than predicting no change. On Si its +1/0 levels were on average 0.31 eV too low (28%), and its 0/−1 levels 0.13 eV too high (12%). On SiC those of a C adatom over a second-layer C, which may not be the measured centre, were 2.01 eV too high (62%). Against 46 measured levels of main-group defects in bulk crystals, placed in the middle of such stacks' channels, HSE06 gave a value for 43, and was 0.13 eV off on average (7% of the gap). That missed our marks, but beat predicting no change between like cases. Against 24 measured levels of transition metals placed likewise, HSE06 was 0.18 eV off on average (13% of the gap). That passed our check. Against 9 measured levels in insulators, which are less surely assigned, HSE06 gave a value for 7, and was 0.54 eV off on average (8% of the insulator's calculated gap), mostly too low. That missed our marks, but beat predicting no change between like cases. Against 36 measured valence offsets at insulators, HSE06 was 0.73 eV off on average (36% of their size), mostly too low. That missed our marks, but beat predicting no change between like cases. HSE06's isotropic hyperfine couplings were a median of 22% from 9 measured ones. That missed our marks, but beat predicting no change between like cases."], "members": [{"member": "0%: a dangling bond on Si, backed by three Si (a centre of the Pb family), 0.8 Å into the Si from interface 1, Si(110) under nitrided SiO₂ (at H121), from the valence edge of Si", "HSE06": 1.05, "HISS": 1.04, "r²SCAN": 1.2}, {"member": "25%: a dangling bond on Si, backed by two Si and one Ge, 0.7 Å into the Si₀.₇₅Ge₀.₂₅ from interface 1, strained Si₀.₇₅Ge₀.₂₅(110) under nitrided SiO₂ (at H121), from the valence edge of Si₀.₇₅Ge₀.₂₅", "HSE06": 1.27, "HISS": 1.28, "r²SCAN": 1.38}], "agreement": {"margin": 0.05, "all methods": {"on_each_member's_sign": {"agree": 2, "disagree": 0}, "on_each_pair's_order": {"agree": 1, "disagree": 0}}, "HISS against HSE06": {"on_each_member's_sign": {"agree": 2, "disagree": 0}, "on_each_pair's_order": {"agree": 1, "disagree": 0}, "mean_difference": 0.0, "mean_absolute_difference_as_percent_of_the_mean_size": 0.9, "mean_absolute_difference_in_changes_between_members_as_percent_of_their_mean_size": 9.1}, "r²SCAN against HSE06": {"on_each_member's_sign": {"agree": 2, "disagree": 0}, "on_each_pair's_order": {"agree": 1, "disagree": 0}, "mean_difference": 0.13, "mean_absolute_difference_as_percent_of_the_mean_size": 11.2, "mean_absolute_difference_in_changes_between_members_as_percent_of_their_mean_size": 18.2}}}, {"quantity": "the formation energy of charge 0, in eV, from the site with its H, with atoms exchanged with their elements", "methods_and_checks": ["Plane-wave PAW DFT, with waves that fade out about a cutoff of 510 eV and end at 561, the one k-point (¼, ¼, ¼) and 0.01 eV of Gaussian smearing. The meta-GGA r²SCAN and the screened hybrid HSE06 each relaxed all the atoms, at a fixed lattice. Each cell is a periodic stack of 200 to 350 atoms or so, and a charge's images are corrected for in a model of layered dielectrics. Each charge has the lowest form that a search found near that site with the charge kept at the defect. Where a level lies outside the stack's gap, one of its charges is only metastable, and may lie several eV over a form that gives its carrier to the bands. A layer's band edges are calculated apart, in the same functional on a k-mesh, and lined up by the potential at its inner atoms. They are the bulk material's, and lack a thin layer's confinement, though a monolayer's are those of the lone sheet. A crystal's have r²SCAN's shift from spin–orbit coupling, which nothing else has, and a glass's lie in the tails of its bands. Against 10 measured levels of dangling bonds at Si and SiC under SiO₂, HSE06 was 0.58 eV off on average (28% of the gap). That failed our check, as it did no better between like cases than predicting no change. On Si its +1/0 levels were on average 0.31 eV too low (28%), and its 0/−1 levels 0.13 eV too high (12%). On SiC those of a C adatom over a second-layer C, which may not be the measured centre, were 2.01 eV too high (62%). Against 46 measured levels of main-group defects in bulk crystals, placed in the middle of such stacks' channels, HSE06 gave a value for 43, and was 0.13 eV off on average (7% of the gap). That missed our marks, but beat predicting no change between like cases. Against 24 measured levels of transition metals placed likewise, HSE06 was 0.18 eV off on average (13% of the gap). That passed our check. Against 9 measured levels in insulators, which are less surely assigned, HSE06 gave a value for 7, and was 0.54 eV off on average (8% of the insulator's calculated gap), mostly too low. That missed our marks, but beat predicting no change between like cases. Against 36 measured valence offsets at insulators, HSE06 was 0.73 eV off on average (36% of their size), mostly too low. That missed our marks, but beat predicting no change between like cases. HSE06's isotropic hyperfine couplings were a median of 22% from 9 measured ones. That missed our marks, but beat predicting no change between like cases."], "members": [{"member": "0%: a dangling bond on Si, backed by three Si (a centre of the Pb family), 0.8 Å into the Si from interface 1, Si(110) under nitrided SiO₂ (at H121), from the valence edge of Si", "HSE06": 1.15, "HISS": 1.21, "r²SCAN": 1.09}, {"member": "25%: a dangling bond on Si, backed by two Si and one Ge, 0.7 Å into the Si₀.₇₅Ge₀.₂₅ from interface 1, strained Si₀.₇₅Ge₀.₂₅(110) under nitrided SiO₂ (at H121), from the valence edge of Si₀.₇₅Ge₀.₂₅", "HSE06": 1.16, "HISS": 1.23, "r²SCAN": 1.1}], "agreement": {"margin": 0.05, "all methods": {"on_each_member's_sign": {"agree": 2, "disagree": 0}, "on_each_pair's_order": {"agree": 0, "disagree": 0, "too_close_to_tell": 1}}, "HISS against HSE06": {"on_each_member's_sign": {"agree": 2, "disagree": 0}, "on_each_pair's_order": {"agree": 0, "disagree": 0, "too_close_to_tell": 1}, "mean_difference": 0.065, "mean_absolute_difference_as_percent_of_the_mean_size": 5.6, "mean_absolute_difference_in_changes_between_members_as_percent_of_their_mean_size": null}, "r²SCAN against HSE06": {"on_each_member's_sign": {"agree": 2, "disagree": 0}, "on_each_pair's_order": {"agree": 0, "disagree": 0, "too_close_to_tell": 1}, "mean_difference": -0.06, "mean_absolute_difference_as_percent_of_the_mean_size": 5.2, "mean_absolute_difference_in_changes_between_members_as_percent_of_their_mean_size": null}}}, {"quantity": "the formation energy of charge −1, in eV, from the site with its H, with atoms exchanged with their elements and the Fermi level at the valence edge that each member names", "methods_and_checks": ["Plane-wave PAW DFT, with waves that fade out about a cutoff of 510 eV and end at 561, the one k-point (¼, ¼, ¼) and 0.01 eV of Gaussian smearing. The meta-GGA r²SCAN and the screened hybrid HSE06 each relaxed all the atoms, at a fixed lattice. Each cell is a periodic stack of 200 to 350 atoms or so, and a charge's images are corrected for in a model of layered dielectrics. Each charge has the lowest form that a search found near that site with the charge kept at the defect. Where a level lies outside the stack's gap, one of its charges is only metastable, and may lie several eV over a form that gives its carrier to the bands. A layer's band edges are calculated apart, in the same functional on a k-mesh, and lined up by the potential at its inner atoms. They are the bulk material's, and lack a thin layer's confinement, though a monolayer's are those of the lone sheet. A crystal's have r²SCAN's shift from spin–orbit coupling, which nothing else has, and a glass's lie in the tails of its bands. Against 10 measured levels of dangling bonds at Si and SiC under SiO₂, HSE06 was 0.58 eV off on average (28% of the gap). That failed our check, as it did no better between like cases than predicting no change. On Si its +1/0 levels were on average 0.31 eV too low (28%), and its 0/−1 levels 0.13 eV too high (12%). On SiC those of a C adatom over a second-layer C, which may not be the measured centre, were 2.01 eV too high (62%). Against 46 measured levels of main-group defects in bulk crystals, placed in the middle of such stacks' channels, HSE06 gave a value for 43, and was 0.13 eV off on average (7% of the gap). That missed our marks, but beat predicting no change between like cases. Against 24 measured levels of transition metals placed likewise, HSE06 was 0.18 eV off on average (13% of the gap). That passed our check. Against 9 measured levels in insulators, which are less surely assigned, HSE06 gave a value for 7, and was 0.54 eV off on average (8% of the insulator's calculated gap), mostly too low. That missed our marks, but beat predicting no change between like cases. Against 36 measured valence offsets at insulators, HSE06 was 0.73 eV off on average (36% of their size), mostly too low. That missed our marks, but beat predicting no change between like cases. HSE06's isotropic hyperfine couplings were a median of 22% from 9 measured ones. That missed our marks, but beat predicting no change between like cases."], "members": [{"member": "0%: a dangling bond on Si, backed by three Si (a centre of the Pb family), 0.8 Å into the Si from interface 1, Si(110) under nitrided SiO₂ (at H121), from the valence edge of Si", "HSE06": 2.12, "HISS": 2.52, "r²SCAN": 1.79}, {"member": "25%: a dangling bond on Si, backed by two Si and one Ge, 0.7 Å into the Si₀.₇₅Ge₀.₂₅ from interface 1, strained Si₀.₇₅Ge₀.₂₅(110) under nitrided SiO₂ (at H121), from the valence edge of Si₀.₇₅Ge₀.₂₅", "HSE06": 1.84, "HISS": 2.24, "r²SCAN": 1.55}], "agreement": {"margin": 0.05, "all methods": {"on_each_member's_sign": {"agree": 2, "disagree": 0}, "on_each_pair's_order": {"agree": 1, "disagree": 0}}, "HISS against HSE06": {"on_each_member's_sign": {"agree": 2, "disagree": 0}, "on_each_pair's_order": {"agree": 1, "disagree": 0}, "mean_difference": 0.4, "mean_absolute_difference_as_percent_of_the_mean_size": 20.2, "mean_absolute_difference_in_changes_between_members_as_percent_of_their_mean_size": 0.0}, "r²SCAN against HSE06": {"on_each_member's_sign": {"agree": 2, "disagree": 0}, "on_each_pair's_order": {"agree": 1, "disagree": 0}, "mean_difference": -0.31, "mean_absolute_difference_as_percent_of_the_mean_size": 15.7, "mean_absolute_difference_in_changes_between_members_as_percent_of_their_mean_size": 14.3}}}]}